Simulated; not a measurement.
{"formula": "ScPd2Bi", "space_group": "Fm-3m", "property": "optical response and colour of a metal", "method": {"name": "r²SCAN", "program": "dft", "known_error": "In our tests on 21 metals, its reflectance near 633 nm missed the measured one by 4 percentage points in the median, but by 19 to 28 in copper, TiN and AuAl₂, and in an earlier test by 38 in VN."}, "notes": ["The spectrum is that of independent particles, without local fields or spin–orbit coupling. The free electrons' damping isn't calculated, but taken as 0.1 eV. The transitions between bands are smeared by 0.1 eV, and their lifetimes, which would smooth peaks and dips, are left out.", "A reflectance is a flat surface's at normal incidence, and the colour is that of its mirror reflection in daylight. They and ε are means over polarisations. The film is free-standing and has that mean ε, and the sunlight is AM1.5G. The sphere is far smaller than the wavelength, and a value for a range is a mean over photon energy. The dip is the lowest clear local minimum from 390 to 750 nm, and its place is only rough.", "The lowest plasmon is taken as the first energy at which ε₁ rises through zero with an ε₂ under 2, or under 5 if that zero is sharp. The strongest peak of energy loss can lie far higher. Over 8 eV ε₁ often grazes zero, so the plasmon can be many eV wide, and another zero could have counted. Its energy hasn't been tested against measurement."], "structure": {"cell": {"a": 6.702}, "sites": [["Sc", "4a", 0, 0, 0], ["Pd", "8c", 0.25, 0.25, 0.25], ["Bi", "4b", 0.5, 0.5, 0.5]], "relaxed_in": "r²SCAN", "starting_structure": "a calculated one from the Alexandria database"}, "values": {"unscreened_plasma_energy_of_free_electrons_eV": 3.4, "lowest_plasmon_eV": 12.27, "interband_onset_eV": null, "reflectance_percent": {"450 nm": 38, "550 nm": 46, "633 nm": 59, "650 nm": 61}, "permittivity_at_633_nm": {"ε1": -6.2, "ε2": 16}, "dip_in_reflectance": {"wavelength_nm": 460, "reflectance_percent": 37}, "interband_ε2": {"0.5 eV": 32, "0.75 eV": 33, "1 eV": 28, "1.25 eV": 26, "1.5 eV": 37, "2 eV": 15, "3 eV": 13, "5 eV": 9.8}, "plasmonic_quality_−ε1/ε2_at_633_nm": 0.39, "colour_CIELAB": {"L*": 75, "a*": 7, "b*": 11, "C*": 13}, "sunlight_absorbed_by_an_opaque_piece_percent": 46, "daylight_through_a_10_nm_film_percent": 35, "absorption_of_a_small_sphere_in_water_um2_per_um3": {"400 to 700 nm": 17, "700 to 1350 nm": 4.0}, "mean_interband_ε2_from_800_to_2500_nm": 30}, "ground_state": {"method": "r²SCAN", "program": "dft", "energy_above_hull_meV_per_atom": 113, "magnetic_order": "none"}, "notes_on_the_results": {"notes": ["The mean ε₁ first rises through zero at 0.59 eV, but with an ε₂ of 37 that is too damped to count as a plasmon. The lowest zero that is sharp, or has little loss, is the plasmon at 12.27 eV.", "Up to 8 eV, the mean ε₂ of the transitions between bands has local peaks of 40 at 1.6 eV and 16 at 4.3 eV. It is already over 1 at 0.3 eV, the lowest energy that is looked at, so no onset is given. A clear window, in which it stays under 1 just above the plasmon, is looked for only where the plasmon lies under 5 eV.", "Between 0.5 and 5 eV, a small sphere of it in water absorbs with its most prominent peak at 2.41 eV, where its cross-section for each volume is 20 μm² per μm³ and ε is 1.1 + 11i. By 5 eV that cross-section has risen further, to 53. The sphere's plasmon needs ε₁ near −3.5 and a small ε₂."]}, "run_times": {"this_property": ["r²SCAN single point with independent-particle optics (4 atoms, 9×9×9 k-mesh, 70 bands, k·p interpolation between the k-points): 39 s on 4 vCPUs (Intel Xeon)."]}}